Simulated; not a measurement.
{"formula": "TlPdSe", "space_group": "C2/m", "property": "orbital make-up of the electronic states", "method": {"name": "r²SCAN+rVV10, with Löwdin's projections of the states", "program": "our DFT code", "known_error": "In our tests on 61 crystals, our DFT code and VASP agreed within 0.05 eV on a centre and 1 point on a share nine times in ten, but another choice of orbitals often changes a share by 10 to 60% of itself, and typically moves a centre by 0.1 eV, or by 0.3 for an early metal's d and 0.7 for a metal's p."}, "notes": ["Our DFT code projects the states on free atoms' orbitals, made orthogonal by Löwdin's method, and our own script averages over energy, so counts and shares are approximate.", "A shell's centre is the mean energy of the middle 80% of its filled states, over all its element's atoms, and its marks are the means around their 10% and 90% points. Its count includes its share of the bonds, so a formally empty shell has one too.", "Energies are from the Fermi level, and states are counted down to −12 eV, or −17 for Tl 6s, Tl 6p and Se 4p. A shell may have gaps between its marks, so its centre is a mean and needn't be a level. Weight in a distant band can pull a mark far out, and the centre too.", "Densities of states are of both spins, and are converged to about 5%, except beside narrow peaks and in dips. Those at the Fermi level are averaged over about 0.1 eV, so beside a steep edge they take in its tail.", "The rest of the states lies in shells that aren't named, such as most elements' outer s, or in no orbital, as between the atoms. Most metals' empty p shells aren't projected on, so their neighbours' counts and shares take in part of that weight.", "These states are calculated without spin–orbit coupling, which would split Se 4p and Tl 6p."], "structure": {"cell": {"a": 13.131, "b": 3.699, "c": 5.933, "beta": 87.47}, "sites": [["Tl", "4i", 0.1552, 0, 0.6401], ["Pd", "2a", 0, 0, 0], ["Pd", "2d", 0, 0.5, 0.5], ["Se", "4i", 0.3943, 0, 0.8533]], "relaxed_in": "r²SCAN+rVV10", "starting_structure": "a calculated one from the Alexandria database"}, "values": {"filled_shells": {"Tl 6s": {"electrons_per_atom": 1.7, "centre_eV": -5.56, "lower_mark_eV": -7.6, "upper_mark_eV": -1.1}, "Tl 6p": {"electrons_per_atom": 1.2, "centre_eV": null, "lower_mark_eV": null, "upper_mark_eV": -0.9}, "Pd 4d": {"electrons_per_atom": 9.1, "centre_eV": -2.89, "lower_mark_eV": -4.9, "upper_mark_eV": -1.3}, "Se 4p": {"electrons_per_atom": 4.4, "centre_eV": -3.22, "lower_mark_eV": -5.6, "upper_mark_eV": -0.9}}, "states_at_the_fermi_level_per_eV_per_atom": 0.12, "mean_states_per_eV_per_atom_in_ranges_from_the_fermi_level": {"−1.5 to 0 eV": 0.67, "−0.3 to 0 eV": 0.16, "0 to 0.3 eV": 0.11, "0 to 1.5 eV": 0.31}, "shares_at_the_fermi_level_percent": {"Tl 6p": 36, "Pd 4d": 21, "Se 4p": 19, "Tl 6s": 16, "the rest": 7}, "states_at_the_fermi_level_per_eV_per_atom_of_its_element": {"Tl 6s": 0.058, "Tl 6p": 0.13, "Pd 4d": 0.075, "Se 4p": 0.067}}, "ground_state": {"method": "r²SCAN+rVV10", "program": "our DFT code", "energy_above_hull_meV_per_atom": 37, "magnetic_order": "none"}, "notes_on_the_results": {"notes": ["Part of Tl 6p lies far down, among the s bands, which pull its lower mark down to −9.9 eV, and can pull its centre too, which comes out at −3.55 eV, so neither is given as a value.", "Within 1.5 eV of the Fermi level the density of states, per eV and atom and averaged over about 0.1 eV, is highest (1.26) at −1.25 eV. Within 1.5 eV of the Fermi level it is lowest (0.11) at +0.05 eV.", "The remaining notes are on the crystal's structure and ground state.", "Spin–orbit coupling takes the ground state's density of states at the Fermi level from 0.12 to 0.15 per eV per atom."]}, "run_times": {"this_property": ["Our DFT code, r²SCAN+rVV10 single point with density of states (6 atoms, 600 k-points, 3,564-point k-mesh for the density of states): 19 s on 16 vCPUs (AMD EPYC)."]}}